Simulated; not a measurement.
{"formula": "Ti4SnO10", "space_group": "P-1", "property": "band gap under pressure", "method": {"name": "r²SCAN, from cells of slightly less and more volume with the shape and atoms relaxed, at 0 K", "program": "dft", "known_error": "In our tests of r²SCAN on nine mostly stiff crystals without moments, the gap's dE/d ln V was on average 1.0 eV from the measured one and its dE/dP 7 meV per GPa, though a soft crystal's error per GPa can be many times that."}, "notes": ["The slopes leave out spin–orbit coupling, which can change them.", "The remaining notes are on the crystal's structure and ground state.", "The gap in r²SCAN is typically 20 to 30% too narrow, by our tests."], "caution": "Some of these results are doubtful; see the notes after them.", "values": {"gap_slope_with_pressure_meV_per_GPa": null, "gap_slope_with_log_volume_eV": null, "least_direct_gap_slope_with_log_volume_eV": null, "hydrostatic_bulk_modulus_GPa": 195}, "structure": {"cell": {"a": 4.641, "b": 5.525, "c": 12.885, "alpha": 101.91, "beta": 90.05, "gamma": 90.03}, "sites": [["Ti", "1a", 0, 0, 0], ["Ti", "1e", 0.5, 0.5, 0], ["Ti", "2i", 0.0006, 0.5774, 0.4009], ["Ti", "2i", 0.4835, 0.9136, 0.5986], ["Ti", "2i", 0.4972, 0.2968, 0.1996], ["Sn", "2i", 0.0023, 0.7988, 0.2011], ["O", "2i", 0.1949, 0.3458, 0.4625], ["O", "2i", 0.1959, 0.1449, 0.6542], ["O", "2i", 0.2004, 0.5324, 0.265], ["O", "2i", 0.1998, 0.7443, 0.0555], ["O", "2i", 0.1988, 0.9362, 0.8642], ["O", "2i", 0.3018, 0.2481, 0.0624], ["O", "2i", 0.2985, 0.6488, 0.6614], ["O", "2i", 0.3084, 0.8442, 0.4604], ["O", "2i", 0.3179, 0.0449, 0.2625], ["O", "2i", 0.3171, 0.4443, 0.8607]], "relaxed_in": "r²SCAN", "starting_structure": "a calculated one from the Materials Project"}, "ground_state": {"method": "r²SCAN", "program": "dft", "energy_above_hull_meV_per_atom": 30, "band_gap_eV": 2.29, "band_gap_with_spin_orbit_eV": 2.29, "magnetic_order": "none"}, "notes_on_the_results": {"notes": ["With 2% less and more volume (steps of 0.02 in ln V), and the shape and atoms relaxed, the pressure changes by +4.25 and −3.56 GPa, which is a bulk modulus of 195 GPa. Each 1% of volume changes a by 0.38%, b by 0.38% and c by 0.21%, and the angles too.", "The r²SCAN gap changes by +24 meV when squeezed and by −15 meV when stretched. Those make no single slope. The squeezed side alone gives a dE/d ln V of −1.20 eV and the stretched side −0.76, and neither counts as a result.", "The least direct gap changes by +24 meV when squeezed and by −15 meV when stretched. Those make no single slope. The squeezed side alone gives a dE/d ln V of −1.20 eV and the stretched side −0.76, and neither counts as a result."]}, "run_times": {"this_property": ["r²SCAN relaxation in a fixed cell, 9 runs (30 atoms, 140 k-points): from 22 s (2 steps) to 2.9 min (8 steps) on 16 vCPUs (AMD EPYC), summing to 13 min.", "r²SCAN relaxation in a fixed cell, 2 runs (30 atoms, 140 k-points): 6 s (7 steps) and 6 s (8 steps) on one H100 GPU.", "r²SCAN single point with band energies, 3 runs (30 atoms, 32 k-points, bands at 55 k-points): 11 to 19 s each on 16 vCPUs (AMD EPYC), summing to 45 s.", "Together these used 3.6 vCPU-hours and 11 s of an H100."]}}